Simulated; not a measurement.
{"formula": "CdTcO4", "space_group": "C2/c", "property": "magnetic ground state among collinear orders", "method": {"name": "r²SCAN", "program": "dft", "known_error": "On insulators without a U in our tests, it told rightly whether a magnet has a net moment or is an antiferromagnet in 124 of 135, missed measured ordered moments by 0.4 μB on average, and gave an order to 9 of 22 that really have none. Its competing phases and elements may have used any of our builds. Put on one zero, their energies agreed within 0.13 meV per atom in nine of ten, but about one magnetic run in fifty ended in another state."}, "notes": ["The moments are spins alone, and a site's is that within a sphere whose radius is about 0.4 of its atom's shortest bond. That holds only a third to three quarters of a 4d or 5d ion's spin.", "A label such as O1 counts that element's sites, in the structure's order."], "caution": "Some of these results are doubtful; see the notes after them.", "values": {"magnetic_order": "antiferromagnetic", "kind_of_order_is_decided_in_this_method": false, "net_moment_μB_per_formula_unit": 0.0, "site_moments_μB": {"Tc": [0.39, -0.39], "O1": [0.07, -0.07]}, "list_of_orders": [{"order": "spins opposed in 5/8 of the Tc–Tc pairs at 3.84 Å and 3/4 at 5.11 Å", "energy_meV_per_magnetic_atom": -53}, {"order": "the ground state's order (spins opposed in all of the Tc–Tc pairs at 3.84 Å and none at 5.11 Å)", "energy_meV_per_magnetic_atom": -53}, {"order": "spins opposed in half of the Tc–Tc pairs at 3.84 Å and all at 5.11 Å", "energy_meV_per_magnetic_atom": -51}, {"order": "spins opposed in 3/4 of the Tc–Tc pairs at 3.84 Å and half at 5.11 Å", "energy_meV_per_magnetic_atom": -51}, {"order": "parallel spins", "energy_meV_per_magnetic_atom": 0}]}, "structure": {"cell": {"a": 6.991, "b": 11.345, "c": 4.96, "beta": 131.66}, "sites": [["Cd", "4e", 0, 0.132, 0.25], ["Tc", "4e", 0, 0.6057, 0.25], ["O", "8f", 0.1541, 0.2995, 0.6612], ["O", "8f", 0.2376, 0.4619, 0.1837]], "relaxed_in": "r²SCAN", "starting_structure": "a calculated one from the Open Quantum Materials Database"}, "ground_state": {"method": "r²SCAN", "program": "dft", "energy_above_hull_meV_per_atom": 11}, "notes_on_the_results": {"notes": ["By their coarse meshes of k-points, the list's energies can be several meV off.", "The crystal's relaxation began in space group I4_1/a with 12 atoms in the primitive cell, and didn't keep that symmetry.", "The magnetic order is undecided, since the states that were compared may fill their orbitals differently. The values are for the one that ends lowest. Spins are opposed in all of the Tc–Tc pairs at 3.45 Å and in all at 4.19 Å. The spins form alternating (010) layers, 2.4 to 3.3 Å apart.", "This is the lowest state found from nine collinear starts. The list's distances and energies, per Tc, are from rougher runs with fewer k-points, on the structure to which parallel spins first relaxed. With the two compared states relaxed and with the full k-points, this state lies 51 meV per Tc below parallel spins. The order that is lowest in the list ends 6.7 meV per Tc above this one. The list leaves out further states, from −30 up. In the list, the state at 0 is a metal.", "This order drops a symmetry axis through the Tc ions, whose partly filled d level can then take a filling of its orbitals that parallel spins may have missed. So its difference from parallel spins may not be a coupling of the spins, and the order is in doubt.", "Parallel spins gain 18.1 meV per Tc by a distortion that changes the crystal's symmetry, to which an opposed order led, and the comparison allows for that.", "Without a U, the gap in r²SCAN of a compound with moments on an open d shell can be several times too narrow."]}}